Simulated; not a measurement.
{"formula": "Rb2AlNp3O12", "space_group": "R-3m", "property": "magnetic ground state among collinear orders", "method": {"name": "r²SCAN", "program": "dft", "known_error": "On compounds of Ce, Yb and the actinides in our tests, it told rightly whether a magnet has a net moment or is an antiferromagnet in 29 of 41, and gave moments to 30 of 43 that have no magnetic order."}, "notes": ["The moments are spins alone, and a site's is that within a sphere whose radius is about 0.4 of its atom's shortest bond.", "A label such as O2 counts that element's sites, in the structure's order.", "The values with spin–orbit coupling rest on a further run, with no atom moved and the spins started along c. All the others leave it out. A small change in an actinide's spin doesn't show that the coupling matters little.", "A partly filled 5f shell has several states in r²SCAN, and a calculation can end in one that is up to 0.1 eV per atom above the lowest, with another gap and another ranking of the magnetic orders.", "The moments on neptunium are the spins alone, without the orbital moment, which opposes the spin and is usually as large or larger. The real moments on neptunium, and their order, may be quite different, or they may vanish.", "r²SCAN can give a metal moments that are too large, or that the real one lacks, and can choose the wrong order."], "caution": "Some of these results are doubtful; see the notes after them.", "values": {"magnetic_order": "antiferromagnetic", "kind_of_order_is_decided_in_this_method": false, "net_moment_μB_per_formula_unit": 0.0, "site_moments_μB": {"Np": [0.63, -0.63], "O2": [0.05, -0.05]}, "with_spin_orbit": {"sizes_of_spin_moments_μB": {"Np": 0.57}}, "without_it_on_the_same_k_points": {"sizes_of_spin_moments_μB": {"Np": 0.63}}, "list_of_orders": [{"order": "the ground state's order (spins opposed in none of the Np–Np pairs at 3.89 Å, all at 6.11 Å and none at 6.73 Å)", "energy_meV_per_magnetic_atom": -0.5}, {"order": "parallel spins", "energy_meV_per_magnetic_atom": 0}, {"order": "spins opposed in 2/3 of the Np–Np pairs at 3.89 Å, 1/3 at 6.11 Å and 1/3 at 6.73 Å", "energy_meV_per_magnetic_atom": 1.7}, {"order": "spins opposed in 2/3 of the Np–Np pairs at 3.89 Å, 1/3 at 6.11 Å and 2/3 at 6.73 Å", "energy_meV_per_magnetic_atom": 1.8}]}, "structure": {"cell": {"a": 7.773, "c": 17.057}, "sites": [["Rb", "6c", 0, 0, 0.3715], ["Al", "3a", 0, 0, 0], ["Np", "9d", 0.5, 0, 0.5], ["O", "18h", 0.1169, 0.8831, 0.9381], ["O", "18h", 0.1294, 0.8706, 0.1979]], "relaxed_in": "r²SCAN", "starting_structure": "a calculated one from the Alexandria database"}, "ground_state": {"method": "r²SCAN", "program": "dft", "energy_above_hull_meV_per_atom": 57}, "notes_on_the_results": {"notes": ["By their coarse meshes of k-points, the list's energies can be several meV off.", "The magnetic order is undecided, since the lowest states are too close to rank with confidence. One of them has a net moment of 2.0 μB per formula unit, and the values are for another. Spins are parallel out to 3.89 Å, and opposed in all of the Np–Np pairs at 6.11 Å and in none at 6.73 Å. The spins form alternating (001) layers, 5.7 Å apart.", "This is the lowest state found from six collinear starts. The list's distances and energies, per Np, are from rougher runs with fewer k-points, on the structure relaxed from parallel spins. With the full k-points, and relaxed only where that promised a gain, this state lies 0.4 meV per Np below parallel spins. Relaxing this order promised next to no gain, so its structure is the one to which the parallel start relaxed. The list leaves out the state without moments, which lies at +287.", "The ground state's Fermi level lies about 0.1 eV above a gap of about 0.5 eV, with 4 electrons between them for every 36 atoms, and less than 0.1 eV below a gap of about 1.2 eV, with 2 holes between them for every 36 atoms. r²SCAN puts the filled 5f levels of neptunium too high and the empty ones too low, which can close a gap. Such salts are usually insulators, so the real crystal may well have a gap."]}}